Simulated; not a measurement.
{"formula": "Ba2ZnIn4Ga3", "space_group": "P-4m2", "property": "plasma frequency and Fermi velocity", "method": {"name": "r²SCAN", "program": "The DFT code and BoltzTraP2 26.3.1", "known_error": "In our tests on 28 metals, its plasma frequencies missed the measured ones by 13% in the median and were mostly too high, most of all in the magnets Fe and FeSn, at 1.7 and 2.6 times the measured."}, "notes": ["BoltzTraP2 interpolated the bands from 9338 irreducible k-points. The sums over the Fermi surface are at 300 K, without spin–orbit coupling. The plasma frequency is Drude's, unscreened. All electrons are taken to have one mean free path λ, which isn't calculated. Correlations that make electrons heavier are left out."], "structure": {"cell": {"a": 4.769, "c": 11.444}, "sites": [["Ba", "2g", 0, 0.5, 0.2436], ["Zn", "1a", 0, 0, 0], ["In", "1c", 0.5, 0.5, 0.5], ["In", "1d", 0, 0, 0.5], ["In", "2g", 0, 0.5, 0.8751], ["Ga", "1b", 0.5, 0.5, 0], ["Ga", "2g", 0, 0.5, 0.6365]], "relaxed_in": "r²SCAN", "starting_structure": "a calculated one from the Alexandria database"}, "values": {"plasma_frequency_eV": 3.95, "rms_fermi_velocity_1e5_m_per_s": 7.41, "resistivity_times_mean_free_path_1e-16_ohm_m2": 25.1, "lowest_plasma_frequency_eV": 2.64, "highest_plasma_frequency_eV": 4.46, "resistivity_times_mean_free_path_along_best_axis_1e-16_ohm_m2": 20.3, "resistivity_times_mean_free_path_along_worst_axis_1e-16_ohm_m2": 47.2}, "ground_state": {"method": "r²SCAN", "program": "dft", "energy_above_hull_meV_per_atom": 25, "magnetic_order": "none"}, "notes_on_the_results": {"notes": ["The plasma frequency is 4.46 eV in the ab plane and 2.64 along c, with a root mean square of 3.95. On their own k-mesh, these sums have 0.28 states per eV and atom at the Fermi level.", "The resistivity times λ is 20.3 × 10⁻¹⁶ Ω m² in the ab plane and 47.2 along c, with a harmonic mean of 25.1."]}, "run_times": {"this_property": ["r²SCAN single point with band energies (10 atoms, 192 k-points, bands at 40 k-points): 38 s on 4 vCPUs (AMD EPYC).", "r²SCAN single point with band energies, 16 runs (10 atoms, 192 k-points): from 14 s (bands at 92 k-points) to 1.7 min (bands at 2,335 k-points) on 16 vCPUs (AMD EPYC), summing to 14 min.", "BoltzTraP2, band interpolation and Boltzmann transport, 5 runs (10 atoms, 6 bands): from 3 s (40 irreducible k-points) to 14 s (1,260 irreducible k-points) on 4 vCPUs (AMD EPYC), summing to 32 s.", "BoltzTraP2, band interpolation and Boltzmann transport, 2 runs (10 atoms, 6 bands): 64 s (3,410 irreducible k-points) and 8.1 min (9,338 irreducible k-points) on 32 vCPUs (AMD EPYC).", "Together these used 8.8 vCPU-hours."]}}